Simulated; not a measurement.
{"molecule": "Mo(NtBu)2Br2", "what": "The cross section and rate for the ionisation of dibromobis(tert-butylimido)molybdenum by electrons, with its polarisability, in the gas", "formula": "C8H18Br2MoN2", "ligands": {"NtBu": "tert-butylimido"}, "about": "Each species is calculated as one molecule in vacuum, in its lowest form found. Molecules are chosen to fill series, and some have never been made.", "series": ["The ions of Mo(NtBu)2X2, in the gas", "The ions of Mo(NtBu)ₙBr2, in the gas", "The ions of Mo(NtBu)2Brₙ, in the gas"], "method": {"structure": "The lowest form found of the neutral, a singlet, from starts that the learned potential OrbMol-v2 proposed. It was relaxed in ωB97X-D3(BJ), in PySCF.", "cross_section": "The binary-encounter-Bethe (BEB) model of Kim and Rudd (Phys. Rev. A 50, 3954), a formula with no fitted constant, on the binding and kinetic energies of Hartree–Fock orbitals from PySCF 2.15.1. Those are in def2-TZVP. The level with the largest share (80%) of the orbital that ωB97X-D3(BJ)'s ion lacks is moved to ωB97M-V's vertical ionisation energy, as is any that lies above that, and the others keep Hartree–Fock's energies, which are often too deep. The rates depend strongly on those levels, so they're rougher than the peak. It's the total over all the ions that a collision gives, but leaves out excitation followed by autoionisation. Orbitals of like energies are listed together. Atoms beyond Ne have that basis uncontracted, and SBKJC core potentials, after Huo and Kim (Chem. Phys. Lett. 319, 576). Ionisation from those cores is left out.", "on_G₀W₀'s_levels": "The same sum, on ωB97X-D3(BJ)'s orbitals in that basis, with their binding energies from PySCF's G₀W₀ (density-fitted, by analytic continuation), and with no level moved. Each estimates a band of the photoelectron spectrum, without spin–orbit coupling, though beyond about 20 eV a real band often breaks up into satellites. Levels that DFT puts deeper than 40 eV only keep DFT's energies, and are marked so. A level's make-up is Löwdin's, in the free atoms' orbitals.", "dipole_and_polarisability": "ωB97M-V without its VV10 term, in PySCF, with all electrons in x2c-TZVPPall and diffuse functions. The polarisability is the electronic part alone, from the dipole in small static fields."}, "checks_against_measurements": ["On 1 measured peak cross section of a transition metal's compound, BEB on Hartree–Fock's levels is off by 0.30 Å² (2.0%), but that is too few to judge. BEB on G₀W₀'s levels is off by 9.7%.", "The rates, and the cross sections away from the peak, aren't checked.", "On 23 measured first photoelectron bands of transition metals' compounds (mostly closed shells), G₀W₀ is off by a mean of 0.25 eV (2.6%) and at most 0.7 eV, which passes the limit of 5% that was set beforehand. Their deeper levels aren't checked.", "On 16 measured polarisabilities (of hydrides, halides, three metallocenes and OsO4), ωB97M-V is off by a mean of 0.31 Å³ (3.6%), which passes the limit of 6% that was set beforehand, as do its trends. It had no case like this one, so this counts as unchecked."], "doubts": ["Some of these results are doubtful; see the notes after them."], "vertical_ionisation_energy_eV": {"ωB97M-V": 8.84, "PBE0-D3(BJ)": 8.52, "r²SCAN-D4": 8.32, "B2GP-PLYP-D3(BJ)": 9.28}, "Hartree–Fock_orbitals_[binding_eV,kinetic_eV,electrons]": [[10.1, 38.1, 2, "moved to the ionisation energy"], [10.2, 31.8, 2], [10.3, 27.3, 2], [11.3, 24.0, 4], [11.7, 24.4, 2], [12.5, 35.8, 2], [12.8, 33.9, 2], [13.0, 21.3, 2], [13.0, 29.7, 2], [13.4, 34.7, 2], [13.9, 33.5, 6], [14.4, 28.7, 4], [14.6, 36.2, 4], [15.4, 27.6, 8], [16.9, 27.8, 6], [17.2, 27.5, 2], [17.8, 33.1, 4], [20.7, 43.5, 4], [25.8, 34.8, 8], [27.2, 14.3, 2], [27.3, 27.6, 2], [27.3, 47.8, 2], [27.6, 34.2, 2], [32.2, 44.2, 4], [53.9, 50.0, 6], [85.2, 33.0, 2], [306.1, 435.9, 16], [424.4, 602.0, 4]], "BEB_cross_section_Å²": {"10 eV": 0.184, "12 eV": 1.16, "15 eV": 4.4, "20 eV": 12.3, "30 eV": 23.7, "50 eV": 33.3, "70 eV": 35.3, "100 eV": 34.4, "200 eV": 27.2, "500 eV": 15.9, "1000 eV": 9.64}, "its_peak": {"eV": 74, "Å²": 35.3}, "BEB_rate_coefficient_for_Maxwellian_electrons_m³_per_s": {"kT = 2 eV": {"value": 7.5e-16, "with_the_methods'_highest_and_lowest_ionisation_energies": [6.9e-16, 8.5e-16]}, "kT = 3 eV": {"value": 6.4e-15, "with_the_methods'_highest_and_lowest_ionisation_energies": [6.1e-15, 6.8e-15]}, "kT = 5 eV": {"value": 4.4e-14, "with_the_methods'_highest_and_lowest_ionisation_energies": [4.3e-14, 4.5e-14]}, "kT = 10 eV": {"value": 2.4e-13, "with_the_methods'_highest_and_lowest_ionisation_energies": [2.3e-13, 2.4e-13]}}, "on_G₀W₀'s_levels": {"G₀W₀_levels_[binding_eV,kinetic_eV,electrons,make-up]": [[9.1, 42.2, 2, "54% N 2p, 25% Br 4p"], [9.4, 31.2, 2, "59% Br 4p, 29% N 2p"], [9.6, 28.0, 2, "74% Br 4p"], [10.4, 26.0, 4, "68% Br 4p"], [10.7, 23.4, 2, "71% Br 4p"], [11.4, 34.6, 2, "27% C 2p, 26% Br 4p"], [11.7, 34.6, 2, "45% C 2p, 20% Mo 4d"], [11.9, 31.1, 2, "37% Br 4p, 31% C 2p"], [12.0, 22.4, 2, "73% Br 4p"], [12.3, 35.2, 2, "60% C 2p, 26% H 1s"], [12.7, 34.1, 6, "43% C 2p, 25% H 1s"], [13.3, 37.4, 4, "44% C 2p, 27% H 1s"], [13.5, 29.4, 4, "57% C 2p, 40% H 1s"], [14.3, 28.3, 8, "54% C 2p, 32% H 1s"], [15.5, 28.7, 6, "64% C 2p, 23% H 1s"], [15.7, 28.3, 2, "61% C 2p, 24% H 1s"], [16.0, 33.8, 4, "50% C 2p"], [18.1, 44.7, 4, "24% C 2p, 20% C 2s"], [22.7, 35.6, 8, "47% C 2s, 32% H 1s"], [23.2, 14.7, 4, "90% Br 4s"], [23.3, 48.2, 4, "31% N 2s, 26% C 2s"], [27.1, 44.2, 4, "44% C 2s, 26% N 2s"], [47.5, 49.9, 6, "96% Mo 4p", "DFT's"], [74.5, 33.1, 2, "94% Mo 4s", "DFT's"], [280.1, 435.5, 16, "99% C 1s", "DFT's"], [392.9, 601.3, 4, "100% N 1s", "DFT's"]], "BEB_cross_section_Å²": {"10 eV": 0.278, "12 eV": 1.93, "15 eV": 6.76, "20 eV": 16.2, "30 eV": 29.2, "50 eV": 39.1, "70 eV": 40.9, "100 eV": 39.4, "200 eV": 30.8, "500 eV": 17.8, "1000 eV": 10.8}, "its_peak": {"eV": 70, "Å²": 40.9}, "BEB_rate_coefficient_for_Maxwellian_electrons_m³_per_s": {"kT = 2 eV": 1.1e-15, "kT = 3 eV": 9.1e-15, "kT = 5 eV": 5.8e-14, "kT = 10 eV": 3e-13}, "agreement": "Its first level, at 9.07 eV, is 2% above ωB97M-V's vertical ionisation energy without its spin–orbit shift. Its peak is 16% above that on Hartree–Fock's levels, and its rate at kT = 3 eV is 43% above theirs."}, "in_ωB97M-V": {"dipole_moment_D": 4.82, "mean_polarisability_Å³": 30.8}, "atoms_in_ωB97X-D3(BJ)_Å": "Mo 0.000 0.000 0.000; C 3.749 -0.595 -1.382; C 3.023 0.480 -0.559; C 3.669 0.633 0.824; C 3.000 1.812 -1.317; N 1.662 0.021 -0.365; H 3.256 -0.730 -2.356; H 3.737 -1.558 -0.850; H 4.796 -0.299 -1.554; H 3.133 1.383 1.423; H 4.718 0.950 0.718; H 3.644 -0.324 1.366; H 2.472 1.699 -2.276; H 4.028 2.151 -1.520; H 2.489 2.587 -0.729; C -1.831 3.192 1.640; C -0.531 2.947 0.861; C 0.687 3.262 1.736; C -0.514 3.764 -0.438; N -0.510 1.544 0.501; H -1.857 2.572 2.548; H -1.904 4.251 1.934; H -2.704 2.937 1.021; H 0.699 2.614 2.625; H 0.654 4.312 2.067; H 1.620 3.105 1.178; H 0.405 3.569 -1.009; H -0.564 4.840 -0.208; H -1.375 3.498 -1.069; Br -0.278 -1.474 1.913; Br -1.165 -0.480 -2.079", "notes_on_the_results": {"doubts": ["In the reference determinant of B2GP-PLYP-D3(BJ), Mo(NtBu)2Br2⁺ at the neutral's structure is a mixture of spins (⟨S²⟩ is 1.05, against 0.75 for a pure doublet), which makes B2GP-PLYP-D3(BJ) less sure."]}, "run_times": ["ωB97X-D3(BJ) relaxations of a neutral species, with its vibrations, and its single points in four functionals and with spin–orbit coupling, and its ions at that structure, its Hartree–Fock orbitals and its dipole in small fields, in PySCF (31 atoms): 4,965 s on 16 vCPUs (AMD EPYC).", "ωB97X-D3(BJ) single points of a neutral and its cation, with the neutral's Hartree–Fock orbitals and G0W0 levels, in PySCF (31 atoms): 853 s on 32 vCPUs (Intel Xeon)."]}